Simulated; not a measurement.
{"formula": "Bi2GeS4", "space_group": "R-3m", "property": "band gap under pressure", "method": {"name": "r²SCAN+rVV10, from cells of slightly less and more volume with the shape and atoms relaxed, at 0 K", "program": "dft", "known_error": "In our tests of r²SCAN on nine mostly stiff crystals without moments, the gap's dE/d ln V was on average 1.0 eV from the measured one and its dE/dP 7 meV per GPa, though a soft crystal's error per GPa can be many times that."}, "notes": ["Its molecules, chains or layers are only weakly bound to one another, so the modulus, and any slope per GPa, is rough.", "The remaining notes are on the crystal's structure and ground state.", "The ground state's two gaps alone don't show whether spin–orbit coupling has inverted the bands.", "Without spin–orbit coupling, the gap in r²SCAN+rVV10 of a compound of Pb, Bi or Po can be far wider than the real one, as it is in PbTe and Bi₂Te₃.", "With spin–orbit coupling a gap in r²SCAN+rVV10 is usually too narrow, unless the bands are inverted, so it needn't be nearer the real one than the gap without."], "caution": "Some of these results are doubtful; see the notes after them.", "values": {"gap_slope_with_pressure_meV_per_GPa": null, "gap_slope_with_log_volume_eV": null, "least_direct_gap_slope_with_log_volume_eV": 4.88, "hydrostatic_bulk_modulus_GPa": 35.6}, "structure": {"cell": {"a": 3.959, "c": 37.547}, "sites": [["Bi", "6c", 0, 0, 0.4238], ["Ge", "3a", 0, 0, 0], ["S", "6c", 0, 0, 0.1294], ["S", "6c", 0, 0, 0.2936]], "relaxed_in": "r²SCAN+rVV10", "starting_structure": "a calculated one, made by putting other elements into a structure from the Materials Project or the Crystallography Open Database and relaxing it with the learned potential PET-OMat"}, "ground_state": {"method": "r²SCAN+rVV10", "program": "dft", "energy_above_hull_meV_per_atom": 68, "band_gap_eV": 0.93, "band_gap_with_spin_orbit_eV": 0.48, "magnetic_order": "none"}, "notes_on_the_results": {"notes": ["With 2% less and more volume (steps of 0.02 in ln V), and the shape and atoms relaxed, the pressure changes by +0.81 and −0.61 GPa, which is a bulk modulus of 35.6 GPa. Each 1% of volume changes a by 0.17% and c by 0.67%.", "The r²SCAN+rVV10 gap changes by −73 meV when squeezed and by +42 meV when stretched. Those make no single slope, as the top of the valence bands moves to another k-point when squeezed. The squeezed side alone gives a dE/d ln V of 3.63 eV and the stretched side 2.11, and neither counts as a result.", "The least direct gap changes by −102 meV when squeezed and by +94 meV when stretched, so its dE/d ln V is 4.88 eV and its dE/dP is −137.1 meV per GPa.", "Spin–orbit coupling may invert the bands, and these values, which leave it out, could then be far off.", "The remaining notes are on the crystal's structure and ground state.", "Another structure of this formula, one built by analogy with a form of PbBi₂S₄, in space group Pnma, lies 9 meV per atom below the crystal."]}, "run_times": {"this_property": ["r²SCAN+rVV10 relaxation in a fixed cell, 7 runs (7 atoms, 256 k-points): from 6 s (1 step) to 10 s (5 steps) on 16 vCPUs (AMD EPYC), summing to 54 s.", "r²SCAN+rVV10 single point with band energies, 3 runs (7 atoms): from 7 s (128 k-points, bands at 22 k-points) to 7 s (64 k-points, bands at 36 k-points) on 4 vCPUs (AMD EPYC), summing to 21 s.", "Together these used 16 vCPU-minutes."]}}